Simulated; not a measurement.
{"formula": "Sc6Fe2In", "space_group": "Immm", "property": "electric field gradients and quadrupole couplings", "method": {"name": "r²SCAN", "program": "dft", "known_error": "In our tests on 74 crystals, none a known magnet or with a U, 83 quadrupole couplings lay typically 10% from the measured ones, but small ones can be far off, and in four salts with nearly degenerate d orbitals Fe's Mössbauer splittings were mostly 1.6 to 3 times too large."}, "notes": ["The gradients are for atoms at rest. Vzz is the tensor's principal value of largest size. A coupling is the size of eQVzz/h, for the isotope's tabulated quadrupole moment Q (Stone, IAEA, INDC(NDS)-0833, 2021). A site's number counts its element's sites in the structure's order.", "Spin–orbit coupling is left out, which can move the gradients at and beside In. In our tests it moved some heavy elements' by next to nothing, and Bi's in Bi₂Se₃ by over half.", "The gradients are those of the magnetic state, whose order, uneven filling of the orbitals or slight distortion can give a site a gradient or an asymmetry that the structure's symmetry forbids. Where it makes a site's atoms differ, the largest is given. An NQR line leaves out the hyperfine field of that order, which would split it.", "The remaining notes are on the crystal's structure and ground state.", "r²SCAN puts the magnetic metals Cr, Fe and Co too low in energy beside many of their compounds, so one that has been made can seem unstable, most of all where that element is among its competing phases.", "r²SCAN can give a metal moments that are too large, or that the real one lacks, and can choose the wrong order."], "caution": "Some of these results are doubtful; see the notes after them.", "structure": {"cell": {"a": 8.944, "b": 8.924, "c": 9.482}, "sites": [["Sc", "8l", 0, 0.286, 0.239], ["Sc", "8m", 0.2046, 0, 0.1868], ["Sc", "8n", 0.2856, 0.3106, 0], ["Fe", "4g", 0, 0.1256, 0], ["Fe", "4i", 0, 0, 0.3847], ["In", "2b", 0, 0.5, 0.5], ["In", "2d", 0.5, 0, 0.5]], "relaxed_in": "r²SCAN", "starting_structure": "a calculated one from the Alexandria database"}, "values": {"sites": {"Sc1": {"Vzz_1e21_V_per_m2": 2.15, "asymmetry": 0.61, "isotope": "45Sc", "quadrupole_coupling_size_MHz": 11.4, "highest_NQR_line_MHz": 2.35}, "Sc2": {"Vzz_1e21_V_per_m2": -0.87, "asymmetry": 0.55, "isotope": "45Sc", "quadrupole_coupling_size_MHz": 4.65, "highest_NQR_line_MHz": 0.965}, "Sc3": {"Vzz_1e21_V_per_m2": -3.49, "asymmetry": 0.25, "isotope": "45Sc", "quadrupole_coupling_size_MHz": 18.6, "highest_NQR_line_MHz": 3.95}, "Fe1": {"Vzz_1e21_V_per_m2": -4.01, "asymmetry": 0.86}, "Fe2": {"Vzz_1e21_V_per_m2": -3.68, "asymmetry": 0.34}, "In1": {"Vzz_1e21_V_per_m2": -3.64, "asymmetry": 0.08, "Vzz_axis": "along c", "isotope": "115In", "quadrupole_coupling_size_MHz": 68.0, "highest_NQR_line_MHz": 11.3}, "In2": {"Vzz_1e21_V_per_m2": -2.6, "asymmetry": 0.02, "Vzz_axis": "along a", "isotope": "115In", "quadrupole_coupling_size_MHz": 48.5, "highest_NQR_line_MHz": 8.09}}}, "ground_state": {"method": "r²SCAN", "program": "dft", "energy_above_hull_meV_per_atom": 56, "magnetic_order": "ferromagnetic"}, "notes_on_the_results": {"notes": ["By Löwdin's projections, In1's p orbital along the axis of Vzz holds 1.11 electrons, and the two across it 1.06 each on average; In2's p orbital along the axis of Vzz holds 1.05 electrons, and the two across it 1.02 each on average. These counts move charge from anions to cations, so they compare only between sites with like neighbours, and to about 0.03 electron. In our tests an imbalance of under 0.2 electron followed the gradient poorly.", "At Sc1, Sc2, Sc3, Fe1 and Fe2, a coarser mesh of k-points may change the gradient by up to a quarter, or by 0.04 × 10²¹ V/m² where it is small.", "Where the asymmetry is near 1, Vzz's sign and axis say little."]}, "run_times": {"this_property": ["r²SCAN single point with electric field gradients, 2 runs (18 atoms, spin-polarised): 47 s (256 k-points) and 5.2 min (500 k-points) on 16 vCPUs.", "r²SCAN single point (18 atoms, 256 k-points, spin-polarised): 57 s on 16 vCPUs (AMD EPYC).", "Together these used 1.8 vCPU-hours."]}}